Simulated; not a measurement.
{"formula": "Cu3PO4", "space_group": "I-42m", "property": "relaxed structure and formation energy", "method": {"name": "r²SCAN", "program": "dft", "known_error": "On oxides and halides in our tests, it missed measured formation enthalpies by 0.07 eV per atom and volumes by 1% on average. Its competing phases and elements may have used one too. Put on one zero, their energies agreed within 0.13 meV per atom in nine of ten, but about one magnetic run in fifty ended in another state."}, "notes": ["The hull is built from a list of measured and predicted phases of these elements, in the same method. Most of those were relaxed by a learned potential and then loosely by DFT, which in a few left the potential's cell as it was.", "In our tests the cohesive energies of 22 transition metals missed by 0.4 eV per atom on average, and a compound carries its elements' errors in proportion.", "The states at the Fermi level are averaged over about 0.1 eV.", "A label such as Cu1 counts that element's sites, in the structure's order.", "The formation energy is relative to fcc Cu, black P (measured enthalpies usually start from red P or else from white P, which lies higher) and O₂ molecules.", "r²SCAN binds monovalent Cu in oxides too weakly against divalent Cu and the metal, by about 0.1 eV for each Cu atom in our test against measurement. So it makes Cu₂O unstable against CuO and Cu, though the real one is stable.", "r²SCAN puts Cu's and Ag's filled d levels too high, so such a compound's gap is typically 0.8 to 1.5 eV too narrow, and can close."], "caution": "Some of these results are doubtful; see the notes after them.", "structure": {"cell": {"a": 4.467, "c": 8.938}, "sites": [["Cu", "2a", 0, 0, 0], ["Cu", "4d", 0, 0.5, 0.25], ["P", "2b", 0, 0, 0.5], ["O", "8i", 0.3002, 0.3002, 0.1001]], "relaxed_in": "r²SCAN", "before_relaxation": {"source": "a guess, made by putting other elements into a known structure and scaling its cell", "space_group": "I-42m", "cell": {"a": 4.548, "c": 9.047}, "sites": [["Cu", "2a", 0, 0, 0], ["Cu", "4d", 0, 0.5, 0.25], ["P", "2b", 0, 0, 0.5], ["O", "8i", 0.2479, 0.2479, 0.1278]]}}, "values": {"formation_energy_eV_per_atom": -1.186, "energy_above_hull_meV_per_atom": 169, "cohesive_energy_eV_per_atom": 4.49, "band_gap_eV": 0.0, "states_at_fermi_level_per_eV_per_atom": 0.1, "unenhanced_sommerfeld_coefficient_mJ_per_K2_per_mol_of_atoms": 0.23, "density_g_per_cm3": 5.32, "volume_Å3_per_atom": 11.15, "magnetic_order": "none", "dimensions_of_bonding": 3, "is_polar": false, "nearest_neighbours_Å": {"P–O": 1.55, "Cu–O": 2.1}, "neighbours": {"Cu1": "4 O at 2.10 Å [CuO₄, with angles of 100 and 129°]", "Cu2": "4 O at 2.10 Å [CuO₄ tetrahedron, angles 101 to 114°]", "P": "4 O at 1.55 Å", "O": "1 P at 1.55 Å and 3 Cu at 2.10 Å"}, "shortest_distances_of_other_pairs_Å": {"Cu–Cu": 3.16}, "lowest_mixture_of_other_formulas": [{"formula": "Cu3(PO4)2", "space_group": "P-1", "share_of_atoms": 0.812, "formation_energy_eV_per_atom": -1.667, "structure_is_from": "the Materials Project"}, {"formula": "Cu", "share_of_atoms": 0.188}], "energy_above_that_mixture_meV_per_atom": 169}, "notes_on_the_results": {"notes": ["DFT reaches this structure both by itself and after a learned potential has taken the relaxation's first steps. No distortion of lower symmetry was looked for, except any that an order of spins or orbitals brings, so the crystal may be unstable against one.", "The crystal's relaxation moved far from the starting structure.", "Through its 4 O, each Cu shares corners with 8 Cu (Cu–O–Cu 98°) and 4 P. Through its 4 O, P shares corners with 12 Cu.", "Another structure of this formula, one built by analogy with a form of Ag₃PO₄, in space group P-43n, lies 16 meV per atom above the crystal.", "No lower state came from starting with parallel or opposed spins.", "It has no gap, as the valence and conduction bands overlap, by at least 0.27 eV."]}, "run_times": {"relaxation_and_ground_state": ["The learned potential PET-MAD, first guess at the structure, which DFT may not use (8 atoms): 12 s on 4 vCPUs (Intel Xeon).", "r²SCAN single point, 11 runs: from 6 s (8 atoms, 200 k-points, light settings) to 21 s (16 atoms, 100 k-points, spin-polarised, light settings) on 4 vCPUs (AMD EPYC), summing to 2.2 min.", "r²SCAN single point (16 atoms, 128 k-points, spin-polarised, light settings): 12 s on 16 vCPUs (AMD EPYC).", "r²SCAN relaxation, 3 runs (8 atoms): from 18 s to 24 s (both of those: 147 k-points, spin-polarised, 8 steps) on 4 vCPUs (AMD EPYC), summing to 61 s.", "r²SCAN single point with band energies, 2 runs (8 atoms, 600 k-points): 14 s (bands at 10 k-points) and 25 s (bands at 210 k-points) on 4 vCPUs (AMD EPYC).", "r²SCAN single point with band energies (8 atoms, 600 k-points, bands at 657 k-points): 16 s on 16 vCPUs (AMD EPYC).", "Together these used 24 vCPU-minutes."]}}